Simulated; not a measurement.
{"formula": "SrCoIrGe2", "space_group": "I-4m2", "property": "electric field gradients and quadrupole couplings", "method": {"name": "r²SCAN", "program": "dft", "known_error": "These runs use the DFT code's usual PAW data, as the ground state did."}, "notes": ["The gradients are for atoms at rest. Vzz is the tensor's principal value of largest size. A coupling is the size of eQVzz/h, for the isotope's tabulated quadrupole moment Q (Stone, IAEA, INDC(NDS)-0833, 2021).", "Spin–orbit coupling is left out, which can move the gradients at and beside Ir. In our tests it moved some heavy elements' by next to nothing, and Bi's in Bi₂Se₃ by over half.", "The gradients are those of the magnetic state, whose order, uneven filling of the orbitals or slight distortion can give a site a gradient or an asymmetry that the structure's symmetry forbids. Where it makes a site's atoms differ, the largest is given. An NQR line leaves out the hyperfine field of that order, which would split it.", "The remaining notes are on the crystal's structure and ground state.", "r²SCAN puts the magnetic metals Cr, Fe and Co too low in energy beside many of their compounds, so one that has been made can seem unstable, most of all where that element is among its competing phases."], "caution": "Some of these results are doubtful; see the notes after them.", "values": {"sites": {"Sr": {"Vzz_1e21_V_per_m2": -4.91, "asymmetry": 0.01, "isotope": "87Sr", "quadrupole_coupling_size_MHz": 36.2, "highest_NQR_line_MHz": 6.04}, "Co": {"Vzz_1e21_V_per_m2": -3.64, "asymmetry": 0.08, "isotope": "59Co", "quadrupole_coupling_size_MHz": 37.0, "highest_NQR_line_MHz": 7.91}, "Ir": {"Vzz_1e21_V_per_m2": 2.86, "asymmetry": 0.3, "Vzz_axis": "along c", "isotope": "191Ir", "quadrupole_coupling_size_MHz": 56.5, "highest_NQR_line_MHz": 28.7}, "Ge": {"Vzz_1e21_V_per_m2": 7.16, "asymmetry": 0.48, "isotope": "73Ge", "quadrupole_coupling_size_MHz": 33.9, "highest_NQR_line_MHz": 5.55}}}, "structure": {"cell": {"a": 4.108, "c": 10.894}, "sites": [["Sr", "2a", 0, 0, 0], ["Co", "2c", 0, 0.5, 0.25], ["Ir", "2d", 0, 0.5, 0.75], ["Ge", "4e", 0, 0, 0.3651]], "relaxed_in": "r²SCAN", "starting_structure": "a calculated one from the Open Quantum Materials Database"}, "ground_state": {"method": "r²SCAN", "program": "dft", "energy_above_hull_meV_per_atom": 12, "magnetic_order": "antiferromagnetic", "kind_of_order_is_decided_in_this_method": false}, "notes_on_the_results": {"notes": ["By Löwdin's projections in the DFT code, Ir's d orbitals hold 8.10 electrons, and dxy + dx²−y² − (dxz + dyz)/2 − dz² is −0.13, with z along the axis of Vzz. These counts move charge from anions to cations, so they compare only between sites with like neighbours, and to about 0.03 electron. A positive imbalance makes Vzz more positive, but uneven p orbitals, which aren't counted, often outweigh it.", "The gradient at Ir is less sure than the known error says.", "At Sr, Co and Ge, a coarser mesh of k-points may change the gradient by up to a quarter, or by 0.04 × 10²¹ V/m² where it is small.", "The remaining notes are on the crystal's structure and ground state.", "The magnetic order is undecided, since the lowest states are too close to rank with confidence. Only some starts reach its moments, and DFT often gives such a metal moments that the real one lacks, so this one's may not be real."]}, "run_times": {"this_property": ["r²SCAN single point with electric field gradients (10 atoms, 2,160 k-points, spin-polarised): 5.1 min on 16 vCPUs (Intel Xeon).", "r²SCAN single point with electric field gradients on a coarser k-mesh as a check (10 atoms, 1,152 k-points, spin-polarised): 6.5 min on 16 vCPUs (Intel Xeon).", "r²SCAN single point (10 atoms, 576 k-points, spin-polarised): 74 s on 16 vCPUs (AMD EPYC).", "Together these used 3.4 vCPU-hours."]}}